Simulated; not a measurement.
{"formula": "Y8Se", "space_group": "P-62m", "property": "magnetic ground state among collinear orders", "method": {"name": "r²SCAN", "program": "dft", "known_error": "On metals with no moment on V to Ni or in an f shell in our tests, it told rightly whether a magnet has a net moment or is an antiferromagnet in 4 of 7, gave moments to 7 of 18 that have no magnetic order, and made weak magnets' moments several times too large. Its competing phases and elements may have used any of our builds. Put on one zero, their energies agreed within 0.13 meV per atom in nine of ten, but about one magnetic run in fifty ended in another state."}, "notes": ["The moments are spins alone, and a site's is that within a sphere whose radius is about 0.4 of its atom's shortest bond.", "A label such as Y1 counts that element's sites, in the structure's order.", "The polarisation is averaged over about 0.1 eV."], "caution": "Some of these results are doubtful; see the notes after them.", "values": {"magnetic_order": "ferrimagnetic", "kind_of_order_is_decided_in_this_method": true, "net_moment_μB_per_formula_unit": 0.15, "magnetisation_T": 0.006, "site_moments_μB": {"Y1": [0.23, -0.23], "Y2": {"from": -0.07, "to": 0.11}}, "spin_polarisation_at_fermi_level_percent": 2, "list_of_orders": [{"order": "the ground state's order (spins opposed in all of the Y1–Y1 pairs at 5.29 Å)", "energy_meV_per_magnetic_atom": -16.6}, {"order": "weak moments", "energy_meV_per_magnetic_atom": -9.5}, {"order": "spins opposed in none of the Y1–Y2 pairs at 3.49 Å and 2/3 of the Y1–Y1 pairs at 5.29 Å", "energy_meV_per_magnetic_atom": -3.0}, {"order": "parallel spins", "energy_meV_per_magnetic_atom": 0}]}, "structure": {"cell": {"a": 9.191, "c": 3.809}, "sites": [["Y", "2c", "1/3", "2/3", 0], ["Y", "3f", 0.2527, 0, 0], ["Y", "3g", 0.6026, 0, 0.5], ["Se", "1b", 0, 0, 0.5]], "relaxed_in": "r²SCAN", "starting_structure": "a calculated one from the Open Quantum Materials Database"}, "ground_state": {"method": "r²SCAN", "program": "dft", "energy_above_hull_meV_per_atom": 43}, "notes_on_the_results": {"notes": ["By their coarse meshes of k-points, the list's energies can be several meV off.", "Spins are parallel out to 3.81 Å, and opposed in all of the Y1–Y1 pairs at 5.31 Å and in all at 6.53 Å. DFT often gives a metal weak moments that the real one lacks, so this one's may not be real.", "This is the lowest state found from eight collinear starts. The list's distances and energies, per magnetic atom, are from rougher runs with fewer k-points, on the structure relaxed from parallel spins. With the two compared states relaxed and with the full k-points, this state lies 11.5 meV per magnetic atom below parallel spins. The list leaves out the state without moments, which lies at +7.3. The atoms that count as magnetic here are 1/4 of the Y.", "In its magnetic order, a distortion shifts atoms by up to 0.02 Å, which is averaged out in the structure that is given."]}}